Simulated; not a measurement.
{"formula": "Bi2S3", "space_group": "C2/m", "property": "electronic permittivity and Born charges", "method": {"name": "HSE06 perturbation theory, with the ions held, on the structure from r²SCAN+rVV10", "program": "dft", "known_error": "In our tests of HSE06 on 19 crystals without moments, the electronic permittivity was typically 2% from the measured one, and at worst 35% too low."}, "notes": ["The indices and the reflectance, at normal incidence, hold well below the gap and above the vibrations, and the polarisability is by Clausius and Mossotti's relation. A single permittivity is a mean over directions, and the single index and the reflectance follow from the mean electronic permittivity. The principal indices are listed lowest first, and the birefringence is their spread.", "Tensors have x along a and y in the plane of a and b, and a Born tensor is that of the atom at its site's listed position, with a row for each direction of the field. An element's sites are numbered in the structure's order.", "The structure's stability wasn't tested in HSE06.", "The values leave out spin–orbit coupling.", "The remaining notes are on the crystal's structure and ground state.", "Without spin–orbit coupling, the gap in r²SCAN+rVV10 of a compound of Pb, Bi or Po can be far wider than the real one, as it is in PbTe and Bi₂Te₃.", "With spin–orbit coupling a gap in r²SCAN+rVV10 is usually too narrow, so it needn't be nearer the real one than the gap without."], "caution": "Some of these results are doubtful; see the notes after them.", "structure": {"cell": {"a": 14.518, "b": 3.976, "c": 9.397, "beta": 95.62}, "sites": [["Bi", "4i", 0.1207, 0, 0.4892], ["Bi", "4i", 0.3171, 0, 0.8707], ["S", "4i", 0.135, 0, 0.9416], ["S", "4i", 0.2623, 0, 0.3412], ["S", "4i", 0.4606, 0, 0.6766]], "relaxed_in": "r²SCAN+rVV10", "starting_structure": "a guess, made by putting other elements into a known structure and scaling its cell"}, "values": {"electronic_permittivity": 10.0, "refractive_index": 3.16, "principal_refractive_indices": [2.717, 3.266, 3.456], "birefringence": 0.739, "reflectance_below_the_gap": 0.27, "electronic_polarisability_Å3_per_formula_unit": 24.2, "electronic_permittivity_tensor": [[8.0, 0, -1.28], [0, 11.9, 0], [-1.28, 0, 10.1]], "born_charges_e": [{"site": "Bi1", "mean": 4.53, "tensor": [[3.85, 0, -0.07], [0, 6.4, 0], [0.6, 0, 3.33]]}, {"site": "Bi2", "mean": 4.79, "tensor": [[2.48, 0, -1.45], [0, 5.86, 0], [-2.15, 0, 6.02]]}, {"site": "S1", "mean": -2.8, "tensor": [[-1.51, 0, 0.62], [0, -3.92, 0], [1.31, 0, -2.98]]}, {"site": "S2", "mean": -3.26, "tensor": [[-2.19, 0, -0.01], [0, -4.25, 0], [-0.95, 0, -3.36]]}, {"site": "S3", "mean": -3.25, "tensor": [[-2.64, 0, 0.91], [0, -4.1, 0], [1.19, 0, -3.01]]}]}, "measured": ["Measured on Bi2S3 (orthorhombic, Pnma): electronic permittivity 10.9."], "ground_state": {"method": "r²SCAN+rVV10", "program": "dft", "energy_above_hull_meV_per_atom": 60, "magnetic_order": "none"}, "notes_on_the_results": {"notes": ["Those differ slightly, which adds to the error of any difference between the runs, and can by itself fail a check.", "The field's first k-mesh was too coarse, so HSE06's response is from a finer one.", "Light that passes straight through the layers has indices of 3.184 and 3.456, which differ by 0.272.", "Where the gap without exact exchange is narrow or closed, as it is here, HSE06's electronic permittivity can be far off. In our test on PbS, as HSE06 relaxed it, it was 24% too low.", "The remaining notes are on the crystal's structure and ground state.", "The crystal's relaxation moved far from the starting structure.", "The crystal lies 60 meV per atom above another structure of this formula, a measured one (COD 9003474) in space group Pnma."]}, "run_times": {"this_property": ["HSE06 single point (10 atoms, 25 k-points): 17 s on 16 vCPUs (Intel Xeon).", "HSE06 DFPT permittivity and Born charges with their ground state (10 atoms, 25 k-points): 15 min on 16 vCPUs (Intel Xeon).", "r²SCAN DFPT permittivity and Born charges with their ground state (10 atoms, 25 k-points): 49 s on 16 vCPUs (Intel Xeon).", "r²SCAN DFPT permittivity and Born charges with their ground state (10 atoms, 60 k-points, 225-point k-mesh for the density and further k-points of its own for the field's response): 66 s on 16 vCPUs (AMD EPYC).", "HSE06 DFPT permittivity and Born charges with their ground state (10 atoms, 81 k-points, further k-points of its own for the field's response): 5.3 min on 32 vCPUs (Intel Xeon).", "Together these used 7.3 vCPU-hours."]}}